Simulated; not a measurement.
{"formula": "CrSi2", "space_group": "Fddd", "property": "dielectric response", "method": {"name": "r²SCAN perturbation theory, at 0 K", "program": "dft", "known_error": "In our tests against measurements, in r²SCAN, electronic permittivities over 5, in transition metals' compounds, were typically 16% too high (12 crystals), and static ones over 40 were from 6 to 130% too high, the largest worst (8, mostly measured at room temperature)."}, "notes": ["The indices and the reflectance, at normal incidence, hold well below the gap and above the vibrations, and the polarisability is by Clausius and Mossotti's relation. A single permittivity is a mean over directions, and the single index and the reflectance follow from the mean electronic permittivity. The principal indices are listed lowest first, and the birefringence is their spread.", "Tensors have x along a and y in the plane of a and b, and a Born tensor is that of the atom at its site's listed position, with a row for each direction of the field.", "The listed frequencies are harmonic, at Γ and transverse, with each degenerate set given once. Stability away from Γ wasn't calculated.", "The remaining notes are on the crystal's structure and ground state.", "r²SCAN puts the magnetic metals Cr, Fe and Co too low in energy beside many of their compounds, so one that has been made can seem unstable, most of all where that element is among its competing phases.", "In an intermetallic compound, boride, carbide or silicide of a transition metal, the gap in r²SCAN can be too wide as well as too narrow."], "caution": "Some of these results are doubtful; see the notes after them.", "structure": {"origin_choice": 2, "cell": {"a": 4.349, "b": 7.585, "c": 8.412}, "sites": [["Cr", "8a", 0.125, 0.125, 0.125], ["Si", "16f", 0.125, 0.4575, 0.125]], "relaxed_in": "r²SCAN", "starting_structure": "a calculated one from the Alexandria database"}, "values": {"static_permittivity": 62.3, "electronic_permittivity": 29.7, "ionic_permittivity": 32.6, "refractive_index": 5.45, "principal_refractive_indices": [4.973, 5.118, 6.179], "birefringence": 1.207, "reflectance_below_the_gap": 0.476, "electronic_polarisability_Å3_per_formula_unit": 7.5, "static_permittivity_tensor": [[71.1, 0, 0], [0, 65.0, 0], [0, 0, 50.8]], "electronic_permittivity_tensor": [[38.2, 0, 0], [0, 26.2, 0], [0, 0, 24.7]], "born_charges_e": [{"site": "Cr", "mean": -8.0, "tensor": [[-8.22, 0, 0], [0, -8.21, 0], [0, 0, -7.57]]}, {"site": "Si", "mean": 4.0, "tensor": [[4.11, 0, -1.07], [0, 4.11, 0], [-0.95, 0, 3.78]]}], "infrared_active_frequencies_cm-1": [185, 302, 315, 373, 423], "permittivity_that_each_adds": [2.9, 13.0, 6.52, 8.07, 2.18], "other_optical_frequencies_cm-1": [253, 290, 321, 343, 361, 381, 390, 430, 439, 512], "highest_polar_longitudinal_frequency_cm-1": 517}, "measured": ["Measured on CrSi2 (P6422): electronic permittivity 30 (optical reflectivity).", "Measured on CrSi2 (P6422): highest zone-centre phonon 456 cm⁻¹ (single crystal, 295 K, circularly polarised Raman).", "Measured on CrSi2 (P6222): highest zone-centre phonon 456 cm⁻¹ (the highest Raman-active mode, at 295 K, by Raman spectroscopy, on a single crystal).", "Measured on CrSi2 (P6222): refractive index 0.946 (at 163.1 nm, polycrystalline film, synchrotron ellipsometry).", "Measured on CrSi2 (P6222): refractive index 5.3 (film, optical constants measured by Bost and Mahan)."], "ground_state": {"method": "r²SCAN", "program": "dft", "energy_above_hull_meV_per_atom": 63, "magnetic_order": "none"}, "notes_on_the_results": {"notes": ["The k-mesh may be coarse for the vibrations. It wasn't refined further, since a small error in their forces would change the static permittivity by under 4%.", "The least direct gap is only 0.58 eV in r²SCAN, whose gaps are usually too narrow, so the electronic permittivity and the figures that grow with it may be too large. In our tests r²SCAN's ε∞ was 7% above measurement in GaAs, but 29% in Cu₂O, whose band edge has d states.", "Of the 32.6 that the ions add to the mean permittivity, 13.0 comes from the vibration at 302 cm⁻¹ (kinetic energy 52% Cr and 48% Si), 8.07 from that at 373 cm⁻¹ (59% Si and 41% Cr) and 6.52 from that at 315 cm⁻¹ (59% Si and 41% Cr). The lowest vibration that adds 0.1 or more is at 185 cm⁻¹ (89% Si and 11% Cr), and adds 2.90. The polar vibrations' mean frequency, weighted by what each adds and taken over inverse squares, is 300 cm⁻¹.", "The lowest optical vibration's kinetic energy is 89% Si and 11% Cr, and the highest one's 100% Si.", "With so narrow a gap the electronic permittivity can be far off.", "The structure's symmetry forbids piezoelectricity.", "The remaining notes are on the crystal's structure and ground state.", "The crystal lies 63 meV per atom above another structure of this formula, one from the Materials Project in space group I4/mmm.", "Another structure of this formula, a measured one (COD 1532201) in space group P6_422, lies 42 meV per atom below the crystal."]}, "run_times": {"this_property": ["r²SCAN DFPT Γ-point phonons, permittivity and Born charges with their ground state (6 atoms, 9×9×9 k-mesh, further k-points of its own for the field's response): 23 s on 16 vCPUs (AMD EPYC)."]}}